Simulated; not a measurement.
{"formula": "C5H13ClN2O2", "space_group": "P2_1", "property": "electric field gradients and quadrupole couplings", "method": {"name": "r²SCAN+rVV10", "program": "dft", "known_error": "In our tests on 74 crystals, 83 quadrupole couplings of various elements lay typically 10% from the measured ones, and within 25% four times in five, though small ones can be far off."}, "notes": ["The gradients are for atoms at rest. Vzz is the tensor's principal value of largest size. A coupling is the size of eQVzz/h, for the isotope's tabulated quadrupole moment Q (Stone, IAEA, INDC(NDS)-0833, 2021). A site's number counts its element's sites in the structure's order.", "Our tests had no ²H, and no ¹⁴N in a molecule. Where water or a CH₃, NH₃ or NH₄ group turns, a measured coupling is an average, and can be far smaller.", "The remaining notes are on the crystal's structure and ground state.", "In a crystal of molecules, the gap in r²SCAN+rVV10 was typically 35 to 45% narrower than by G₀W₀ in our tests."], "caution": "Some of these results are doubtful; see the notes after them.", "structure": {"cell": {"a": 4.952, "b": 7.889, "c": 9.883, "beta": 96.97}, "sites": [["C", "2a", 0.0234, 0, 0.2423], ["C", "2a", 0.076, 0.2134, 0.5022], ["C", "2a", 0.1374, 0.8447, 0.1794], ["C", "2a", 0.1614, 0.274, 0.366], ["C", "2a", 0.2531, 0.1225, 0.287], ["H", "2a", 0.0082, 0.8394, 0.6933], ["H", "2a", 0.0083, 0.6089, 0.1083], ["H", "2a", 0.079, 0.4618, 0.6707], ["H", "2a", 0.13, 0.5608, 0.8311], ["H", "2a", 0.1647, 0.1834, 0.7667], ["H", "2a", 0.2275, 0.2616, 0.9271], ["H", "2a", 0.2244, 0.8749, 0.086], ["H", "2a", 0.2948, 0.7855, 0.2509], ["H", "2a", 0.3367, 0.5063, 0.4347], ["H", "2a", 0.341, 0.1702, 0.198], ["H", "2a", 0.4165, 0.0575, 0.3516], ["H", "2a", 0.4424, 0.8364, 0.5559], ["H", "2a", 0.4446, 0.4299, 0.2941], ["O", "2a", 0.1755, 0.6925, 0.4936], ["O", "2a", 0.2616, 0.1825, 0.5966], ["N", "2a", 0.0785, 0.2153, 0.8544], ["N", "2a", 0.3917, 0.3953, 0.3888], ["Cl", "2a", 0.403, 0.468, 0.0772]], "relaxed_in": "r²SCAN+rVV10", "starting_structure": "a measured one from the Crystallography Open Database"}, "values": {"sites": {"C1": {"Vzz_1e21_V_per_m2": -0.81, "asymmetry": 0.65}, "C2": {"Vzz_1e21_V_per_m2": 3.79, "asymmetry": 0.19}, "C3": {"Vzz_1e21_V_per_m2": 3.83, "asymmetry": 0.24}, "C4": {"Vzz_1e21_V_per_m2": 3.24, "asymmetry": 0.08}, "C5": {"Vzz_1e21_V_per_m2": 1.09, "asymmetry": 0.84}, "H1": {"Vzz_1e21_V_per_m2": 2.66, "asymmetry": 0.06, "isotope": "2H", "quadrupole_coupling_size_MHz": 0.184, "highest_NQR_line_MHz": 0.141}, "H2": {"Vzz_1e21_V_per_m2": 2.89, "asymmetry": 0.01, "isotope": "2H", "quadrupole_coupling_size_MHz": 0.199, "highest_NQR_line_MHz": 0.15}, "H3": {"Vzz_1e21_V_per_m2": 2.75, "asymmetry": 0.03, "isotope": "2H", "quadrupole_coupling_size_MHz": 0.19, "highest_NQR_line_MHz": 0.144}, "H4": {"Vzz_1e21_V_per_m2": 2.64, "asymmetry": 0.02, "isotope": "2H", "quadrupole_coupling_size_MHz": 0.182, "highest_NQR_line_MHz": 0.138}, "H5": {"Vzz_1e21_V_per_m2": 2.38, "asymmetry": 0.01, "isotope": "2H", "quadrupole_coupling_size_MHz": 0.165, "highest_NQR_line_MHz": 0.124}, "H6": {"Vzz_1e21_V_per_m2": 2.84, "asymmetry": 0.01, "isotope": "2H", "quadrupole_coupling_size_MHz": 0.196, "highest_NQR_line_MHz": 0.148}, "H7": {"Vzz_1e21_V_per_m2": 2.6, "asymmetry": 0.07, "isotope": "2H", "quadrupole_coupling_size_MHz": 0.18, "highest_NQR_line_MHz": 0.138}, "H8": {"Vzz_1e21_V_per_m2": 2.62, "asymmetry": 0.09, "isotope": "2H", "quadrupole_coupling_size_MHz": 0.181, "highest_NQR_line_MHz": 0.14}, "H9": {"Vzz_1e21_V_per_m2": 2.54, "asymmetry": 0.02, "isotope": "2H", "quadrupole_coupling_size_MHz": 0.176, "highest_NQR_line_MHz": 0.133}, "H10": {"Vzz_1e21_V_per_m2": 2.61, "asymmetry": 0.04, "isotope": "2H", "quadrupole_coupling_size_MHz": 0.18, "highest_NQR_line_MHz": 0.137}, "H11": {"Vzz_1e21_V_per_m2": 2.71, "asymmetry": 0.04, "isotope": "2H", "quadrupole_coupling_size_MHz": 0.188, "highest_NQR_line_MHz": 0.142}, "H12": {"Vzz_1e21_V_per_m2": 2.51, "asymmetry": 0.05, "isotope": "2H", "quadrupole_coupling_size_MHz": 0.173, "highest_NQR_line_MHz": 0.132}, "H13": {"Vzz_1e21_V_per_m2": 2.6, "asymmetry": 0.01, "isotope": "2H", "quadrupole_coupling_size_MHz": 0.18, "highest_NQR_line_MHz": 0.135}, "O1": {"Vzz_1e21_V_per_m2": -13.4, "asymmetry": 0.47, "isotope": "17O", "quadrupole_coupling_size_MHz": 8.27, "highest_NQR_line_MHz": 2.38}, "O2": {"Vzz_1e21_V_per_m2": -12.9, "asymmetry": 0.42, "isotope": "17O", "quadrupole_coupling_size_MHz": 7.97, "highest_NQR_line_MHz": 2.31}, "N1": {"Vzz_1e21_V_per_m2": 1.71, "asymmetry": 0.54, "isotope": "14N", "quadrupole_coupling_size_MHz": 0.848, "highest_NQR_line_MHz": 0.749}, "N2": {"Vzz_1e21_V_per_m2": 2.41, "asymmetry": 0.04, "isotope": "14N", "quadrupole_coupling_size_MHz": 1.19, "highest_NQR_line_MHz": 0.907}, "Cl": {"Vzz_1e21_V_per_m2": -1.73, "asymmetry": 0.39, "Vzz_axis": "at 64° to the line to its nearest atom, an H", "isotope": "35Cl", "quadrupole_coupling_size_MHz": 3.41, "highest_NQR_line_MHz": 1.75}}}, "ground_state": {"method": "r²SCAN+rVV10", "program": "dft", "energy_above_hull_meV_per_atom": 81, "magnetic_order": "none"}, "notes_on_the_results": {"notes": ["By Löwdin's projections, Cl's p orbital along the axis of Vzz holds 1.93 electrons, and the two across it 1.89 each on average. These counts move charge from anions to cations, so they compare only between sites with like neighbours, and to about 0.03 electron. In our tests an imbalance of under 0.2 electron followed the gradient poorly.", "Where the asymmetry is near 1, Vzz's sign and axis say little."]}, "run_times": {"this_property": ["r²SCAN+rVV10 single point with electric field gradients (46 atoms, 108 k-points): 18 s on 16 vCPUs (AMD EPYC).", "r²SCAN+rVV10 single point (46 atoms, 108 k-points): 28 s on 16 vCPUs (AMD EPYC).", "Together these used 12 vCPU-minutes."]}}